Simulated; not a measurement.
{"formula": "CaCuTeF", "space_group": "P4/nmm", "property": "Seebeck coefficient against doping and temperature", "of": {"carriers": "holes"}, "method": {"name": "Boltzmann equation at a constant relaxation time, on HSE06's bands with spin–orbit coupling", "program": "The DFT code and BoltzTraP2 26.3.1", "known_error": "In our only tests with gaps over 1 eV in r²SCAN, on three oxides and TiCoSb, whose gaps reach 2.2 eV, it fell short of all 14 measured coefficients, typically by a third. Our tests had bands that were fitted to HSE06's levels at fewer k-points. Our checks add no k-points between the lines that a note describes, so a value can occasionally be off by several times what they show, above all where many bands cross near an edge, as in a supercell."}, "notes": ["Each mass is that of one parabolic band with as many holes and the same conductivity or Seebeck coefficient.", "While one sign of carrier conducts, the coefficient depends on how the relaxation time changes with energy, and not on its length. The second set of values has scattering in proportion to the density of states, which in doped crystals missed measurements by more, nearly always falling short, and sometimes had the wrong sign.", "Doping only moves the Fermi level in the static crystal's bands, which is crude at 10²¹ per cm³. Phonon drag and polarons are left out, and whether the crystal can be so doped or so heated isn't calculated.", "The remaining notes are on the crystal's structure and ground state.", "r²SCAN puts Cu's and Ag's filled d levels too high, so such a compound's gap is typically 0.6 to 1.1 eV too narrow, and can close.", "With spin–orbit coupling a gap in r²SCAN is usually too narrow, so it needn't be nearer the real one than the gap without."], "caution": "Some of these results are doubtful; see the notes after them.", "values": {"net_doping_per_cm3": [1e+18, 1e+19, 1e+20, 1e+21], "seebeck_coefficient_microvolt_per_K": {"300 K": [486, 289, 110, 60], "600 K": [594, 398, 217, 100], "900 K": [674, 476, 287, 131]}, "seebeck_coefficient_with_scattering_by_density_of_states_microvolt_per_K": {"300 K": [462, 264, 70, 43], "600 K": [528, 330, 139, 62], "900 K": [589, 391, 201, 87]}, "seebeck_coefficient_by_axis_microvolt_per_K": {"a": {"300 K": [486, 289, 110, 60], "600 K": [594, 398, 217, 100], "900 K": [673, 476, 287, 131]}, "c": {"300 K": [445, 262, 208, 108], "600 K": [725, 531, 355, 184], "900 K": [823, 625, 428, 224]}}, "conductivity_over_relaxation_time_1e18_per_ohm_m_s": {"300 K": [0.051, 0.51, 4.4, 34], "600 K": [0.042, 0.42, 4.0, 34], "900 K": [0.038, 0.38, 3.7, 33]}, "conductivity_over_relaxation_time_by_axis_1e18_per_ohm_m_s": {"a": {"300 K": [0.077, 0.76, 6.7, 52], "600 K": [0.064, 0.63, 5.9, 51], "900 K": [0.057, 0.57, 5.5, 50]}, "c": {"300 K": [2.7e-05, 0.00024, 0.0019, 0.061], "600 K": [3.3e-05, 0.00034, 0.0038, 0.084], "900 K": [5.9e-05, 0.0006, 0.0065, 0.11]}}, "fermi_level_below_the_valence_band_top_eV": {"300 K": [-0.09, -0.03, 0.06, 0.25], "600 K": [-0.24, -0.12, 0.02, 0.24], "900 K": [-0.41, -0.23, -0.04, 0.22]}, "conductivity_mass_in_electron_masses": {"300 K": [0.55, 0.56, 0.63, 0.82], "600 K": [0.66, 0.67, 0.71, 0.83], "900 K": [0.74, 0.74, 0.77, 0.84]}, "seebeck_mass_in_electron_masses": {"300 K": [0.95, 0.93, 0.88, 2.0], "600 K": [1.1, 1.1, 1.2, 1.8], "900 K": [1.3, 1.4, 1.4, 1.7]}, "highest_power_factor_over_relaxation_time_1e10_W_per_m_K2_s": {"300 K": 13, "600 K": 35, "900 K": 58}, "doping_at_that_power_factor_per_cm3": {"300 K": 8e+20, "600 K": 9e+20, "900 K": 9e+20}, "seebeck_coefficient_at_that_power_factor_microvolt_per_K": {"300 K": 70, "600 K": 109, "900 K": 136}, "with_a_coefficient_of_at_least_100_microvolt_per_K": {"highest_power_factor_over_relaxation_time_1e10_W_per_m_K2_s": {"300 K": 5.9}, "doping_at_that_power_factor_per_cm3": {"300 K": 5e+19}, "seebeck_coefficient_at_that_power_factor_microvolt_per_K": {"300 K": 163}}, "gap_of_these_bands_eV": 2.54}, "structure": {"origin_choice": 2, "cell": {"a": 4.064, "c": 9.116}, "sites": [["Ca", "2c", 0.25, 0.25, 0.364], ["Cu", "2a", 0.75, 0.25, 0], ["Te", "2c", 0.25, 0.25, 0.8142], ["F", "2b", 0.75, 0.25, 0.5]], "relaxed_in": "r²SCAN", "starting_structure": "a calculated one from the Alexandria database"}, "ground_state": {"method": "r²SCAN", "program": "dft", "energy_above_hull_meV_per_atom": 49, "magnetic_order": "none"}, "notes_on_the_results": {"notes": ["HSE06's levels were calculated at every k-point. A rough fit to them, from r²SCAN's bands, served only to choose the first of those k-points.", "The bands have a gap of 2.54 eV, against a gap of 2.06 eV in r²SCAN with spin–orbit coupling.", "Within 0.3 eV of their top, the valence bands have maxima at Γ (one valley).", "The sums count the calculated bands' states within 1.2 eV of the band edges, with BoltzTraP2's limit on the Fermi function's argument (fd._FD_XMAX) set to 60. For the second set, our script finds the mean squared velocity at each energy in bins of 0.005 meV, on up to eight randomly shifted k-meshes.", "BoltzTraP2 interpolated the bands from 981 k-points that symmetry leaves distinct, and misses further points near the edges by about 1 meV. The crystal's lattice planes lie up to 9.1 Å apart, so each k-point near a band edge was put on a line of 16 across the zone, at right angles to those planes. As a check, the sums were repeated with lines of half as many, and with a Fourier series that is smoother from one line to the next, each time with other random shifts. That changes the given tables of Seebeck coefficients and conductivities by 1% or less, with a coefficient's size taken as at least 86 μV/K and at most 500.", "The values without an axis are for grains of all orientations side by side. It can conduct under 5% as well along c as it does at best, so the coefficient there is of little use.", "The highest power factor is sought among the dopings of 10¹⁷ to 10²¹ per cm³ that give the coefficient the carriers' own sign, and leave the Fermi level within 0.5 eV of the gap. At 300 K its coefficient is under 100 μV/K in size, so the carriers' own conduction of heat would leave a poor thermoelectric."]}, "run_times": {"this_property": ["r²SCAN+SOC single point with band energies, 6 runs (8 atoms, 64 k-points): from 16 s (bands at 40 k-points) to 35 s (bands at 92 k-points) on 16 vCPUs (Intel Xeon), summing to 2.4 min.", "r²SCAN+SOC single point with band energies, 2 runs (8 atoms, 64 k-points): 17 s (bands at 3 k-points) and 24 s (bands at 10 k-points) on 4 vCPUs (Intel Xeon).", "Gaussian-process model of a hybrid's correction to the bands, 5 runs: 1 to 3 s each on 4 vCPUs (AMD EPYC), summing to 9 s.", "HSE06+SOC single point with band energies, 4 runs (8 atoms, 32 k-points, light settings): from 63 s (bands at 12 k-points) to 1.9 min (bands at 18 k-points) on 16 vCPUs (Intel Xeon), summing to 6.0 min.", "HSE06+SOC single point with band energies, 9 runs (8 atoms, 32 k-points, light settings): from 3.3 min (bands at 8 k-points) to 23 min (bands at 131 k-points) on 16 vCPUs (Intel Xeon), summing to 98 min.", "BoltzTraP2, band interpolation and Boltzmann transport, 3 runs (8 atoms, 6 bands): from 24 s (521 irreducible k-points) to 31 s (981 irreducible k-points) on 4 vCPUs (Intel Xeon), summing to 80 s.", "BoltzTraP2, band interpolation and search for valleys (8 atoms, 6 bands, 309 irreducible k-points): 5 s on 4 vCPUs (Intel Xeon).", "Together these used 29 vCPU-hours."]}}